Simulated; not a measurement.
{"subject": "A step of wet etching: the W–O bond of WO₂(OH)–OWO₂OH, attacked in water by water, helped by NH₃, with 3 further water molecules", "context": "The cluster is a free molecule that stands for one site of WO₃, as on the metal in an oxidising bath, with no lattice to hold it. A metal starts with at most four neighbours here, fewer than it has in many solids, and so may react far more easily than its film. Its levels include its uptake of water, which is taken to be fast, so they aren't like for like with a nonmetal's. It can take up only the case's own few waters, which it shares with any second metal, so it may still have too few. The etchant is met in ammonia and the SC-1 clean. Clusters and etchants are crossed systematically, so this needn't be a workable etch, and one step's rate isn't a film's etch rate.", "cluster_smiles": "[O]=[W](=[O])([OH])[O:2][W:1](=[O])(=[O])[OH]", "etchant_smiles": "[OH2:3].N", "numbered_atoms": "1 is the centre, 2 leaves it, and 3 or an atom like it attacks. Protons on N, O, S and halogens are free to move, so the names are of the starting forms.", "total_charge": 0, "method": {"search": "A learned potential (OrbMol-v2), with a correction for the solvent that we fitted to DFT, searched at random for the complexes, intermediates and saddles, with protons passing directly or by way of the other molecules. It kept only paths on which the named etchant breaks the named bond, though a water may bind the centre too, and which leave the cluster's other bonds whole. So an attack by another of the molecules, on another bond or on a capping group may be faster. It also left out structures with a further bridge to a metal, which can be much lower. Most of that search ran on a quicker network that we taught to copy the potential, which then refined the lowest. A second search tried more of the waters on each metal, and other ways of sharing them and their protons, at the minima and saddles of the likelier paths, and a third did so again at those that then seemed to decide the barrier. DFT converged those that seemed clearly lower, and ωB97M-V chose among them. B3LYP-D4 binds each of a metal's ligands about 10 kJ/mol more weakly than ωB97M-V. That, and its liking for H₃O⁺, were then allowed for in choosing those forms, the paths and the side wells. All structures are closed shells, so no path by way of radicals, or of the solid's own electrons and holes, was searched.", "structures_and_vibrations": "B3LYP-D4 in PySCF, in a C-PCM continuum of water with SMD's radii (but at least 2 Å for metals), then converged the lowest candidates, followed each saddle downhill to both its ends by relaxations in short steps, and gave the vibrations, by differences of its forces. Its basis is def2-SVP on H to F, and def2-TZVP on heavier atoms without the main groups' f functions, with diffuse functions on N, chalcogens and halogens. Every structure, vibration and energy here is from DFT or beyond. ", "energies": "Final energies are single points by PySCF, in the def2-TZVPD basis with density fitting, in SMD's continuum of water at 25 °C, with SMD18's radii for Br and I and at least 2 Å for each metal. Elements past Kr have def2's scalar-relativistic core potentials, and there is no other relativity, no spin–orbit coupling and no counterpoise correction. The second continuum is C-PCM, with 1.2 times the van der Waals radii (1.32 Å for H, and at least 2.4 Å for metals) and no surface tensions. The values in a vacuum are on the same structures. There most ions with two or more negative charges don't bind their last electrons, which only the basis holds in. CCSD(T) is a composite estimate of its basis limit in a vacuum, with ωB97M-V's solvation energy added: Hartree–Fock in quadruple zeta, MP2's correlation extrapolated from triple and quadruple zeta (both by PySCF), and Psi4's DLPNO-CCSD(T) less its local MP2 in triple zeta, with its normal cut-offs, but for a tight one on pairs and looser ones on triples. The bases are jun-cc-pV(n+d)Z for H, B to F and Al to Cl, cc-pwCVnZ for the d block, and aug-cc-pwCVnZ less its highest diffuse shell for the heavier p block, with core potentials from Cu on. The d block's outer cores and the heavier p block's d shells are correlated, and other cores are frozen. On 14 small reactions of ours, the local approximation was 0.014 eV (0.6% of their mean size) from canonical CCSD(T) on average, and at most 0.04 eV (3%), and bound every complex a little too weakly.", "charges_and_bond_orders": "Charges, Wiberg's bond orders (both in intrinsic atomic orbitals) and frontier levels are ωB97M-V's in SMD. Atoms are numbered by their lines in that point's own structure, and angles are in degrees.", "free_energies": "A free energy adds to each method's energy the zero-point and thermal terms of a rigid rotor and harmonic oscillator, with Grimme's free-rotor entropy for soft modes, at 1 mol/L. Each state is the lowest arrangement that was found for it, with no symmetry number or entropy of conformers, so values are for one bond. Changes of conformer and of hydrogen bonds, the moves of protons away from an intermediate's centre or within the reactants' and products' complexes, and a metal's uptake of water are all taken to be fast.", "barriers_and_rates": "The barrier is the largest rise in free energy along the path, from the separate reactants, their complex, or any intermediate that is reached before that rise's top. B3LYP-D4, with estimated thermal terms, judges which minima off the path are so reached. But where such a minimum seemed deep enough to raise the barrier, and its way in lay within about 30 kJ/mol of that top, ωB97M-V at 25 °C settles it for all methods. Every method's barrier is along the path that is lowest by ωB97M-V, which needn't be its own lowest. Rates are Eyring's, with no tunnelling or recrossing. The continuum is that of pure water at 25 °C at every temperature, which is a rough stand-in for a hot or concentrated bath, and its own entropy is counted in the energy. Bringing molecules together costs a gas's entropy here, so a barrier from the separate reactants probably grows too fast with temperature, by roughly 15 kJ/mol in 100 K, and these rates give no reliable activation energy."}, "known_errors": "These calculations missed their check against measurements, in every method. On 31 measured rates of molecules in water, ωB97M-V's barriers are 13 kJ/mol (17%) off on average, which is over a hundredfold in rate. It orders 49 of 53 clearly different pairs of molecules' rates rightly, but its differences are about as far off as the measured ones are large. Against 19 etch rates of Si, Ge and their compounds, each taken as one site's barrier, it's 27 kJ/mol (30%) off, and orders only 16 of 21 clear pairs rightly, so it doesn't predict selectivities. Its 22 activation energies are 30 kJ/mol (51%) too low on average. No molecule tested an oxidation, fluoride's attack on Si, or any bond of Si or Ge but Si–O, and nothing tested HfO₂, ZrO₂, a low-k film or any III–V compound but AlN. For metals, ωB97M-V's barriers are 15 kJ/mol (29%) too low on average for eight exchanges on dissolved Al and Ga. Against nine etch rates of metals' oxides they are 44 (54%) too low, and order only 8 of 14 clear pairs rightly. Water's own path also runs in such a bath, so a barrier above water's doesn't mean that this etchant slows the step. In our own tests, three new searches in place of the one, with an earlier and less thorough way of following them up, moved 102 barriers by 4 kJ/mol (6%) on average, 13 of them by over 10, and by at most 26. Converging and vibrating the structures again in a triple-zeta basis on every atom moved 21 smaller cases' barriers by 1.2 kJ/mol (1.4%) on average, and by at most 4. The forces leave out the grid's response. Adding it, on a finer grid, moved 34 structures' free energies by 0.3 kJ/mol on average (0.4% of a typical barrier), and by at most 3.", "separate_reactants": {"about": "The zero of every level is the cluster alone at 1 mol/L, and the etchant together with its waters at 1 mol/L, each in the continuum. Its metal has taken up no more water there, so the other levels include any that it then binds.", "cluster": {"centre": "W6", "centre's_charge": 2.16, "centre's_neighbours": [{"atoms": "W6–O5", "group": "O(W), which leaves", "length_ang": 1.892, "bond_order": 0.8, "charge": -0.81, "hydrogen_bonds_accepted": 0}, {"atoms": "W6–O7", "group": "OH", "length_ang": 1.877, "bond_order": 0.91, "charge": -0.78, "hydrogen_bonds_accepted": 0, "angle_from_the_leaving_atom": 113}, {"atoms": "W6–O8", "group": "O", "length_ang": 1.726, "bond_order": 1.68, "charge": -0.71, "hydrogen_bonds_accepted": 0, "angle_from_the_leaving_atom": 110}, {"atoms": "W6–O9", "group": "O", "length_ang": 1.725, "bond_order": 1.69, "charge": -0.71, "hydrogen_bonds_accepted": 0, "angle_from_the_leaving_atom": 109}], "highest_filled_eV": -11.31, "lowest_empty_eV": 0.129, "imaginary_modes_counted_as_real_per_cm": ["20i"]}, "etchant_with_its_waters": {"molecules": "NH₃ + 4 H₂O", "highest_filled_eV": -10.638, "imaginary_modes_counted_as_real_per_cm": ["34i"]}}, "mechanism": "hydrolysis, in which the metal's uptake of water isn't counted as a step of its own", "lowest_path_found": [{"point": "the reactants' complex", "molecules": "W₂H₅O₉⁻ + NH₄⁺ + 2 H₂O", "free_energy_at_25_C_kJ_per_mol": {"ωB97M-V": -81.9, "PBE0-D3(BJ)": -83.4, "r²SCAN-D4": -94.9, "LC-ωPBE-D3(BJ)": -87.7, "ωB97M-V in C-PCM": -111.6}, "energy_without_thermal_terms_by_ωB97M-V_kJ_per_mol": -176.0, "centre": "W6", "centre's_charge": 2.07, "centre's_neighbours": [{"atoms": "W6–O5", "group": "O(W), which leaves", "length_ang": 1.95, "bond_order": 0.67, "charge": -0.84, "hydrogen_bonds_accepted": 0}, {"atoms": "W6–O7", "group": "O", "length_ang": 1.749, "bond_order": 1.56, "charge": -0.73, "hydrogen_bonds_accepted": 1, "angle_from_the_leaving_atom": 98}, {"atoms": "W6–O8", "group": "OH", "length_ang": 1.938, "bond_order": 0.78, "charge": -0.83, "hydrogen_bonds_accepted": 0, "angle_from_the_leaving_atom": 153}, {"atoms": "W6–O9", "group": "O", "length_ang": 1.735, "bond_order": 1.69, "charge": -0.7, "hydrogen_bonds_accepted": 0, "angle_from_the_leaving_atom": 99}, {"atoms": "W6–O10", "group": "OH₂", "length_ang": 2.298, "bond_order": 0.24, "charge": -0.77, "hydrogen_bonds_accepted": 0, "angle_from_the_leaving_atom": 82}, {"atoms": "W6–O13", "group": "OH₂", "length_ang": 2.329, "bond_order": 0.23, "charge": -0.75, "hydrogen_bonds_accepted": 0, "angle_from_the_leaving_atom": 77}]}, {"point": "saddle 1", "what": "Between the two ends of its descents, W6–O5 breaks.", "unstable_mode_per_cm": "25i", "that_mode_mostly_changes": ["O5–W6"], "free_energy_at_25_C_kJ_per_mol": {"ωB97M-V": -37.8, "PBE0-D3(BJ)": -33.1, "r²SCAN-D4": -51.7, "LC-ωPBE-D3(BJ)": -42.9, "ωB97M-V in C-PCM": -70.3}, "energy_without_thermal_terms_by_ωB97M-V_kJ_per_mol": -128.9, "centre": "W6", "centre's_charge": 2.07, "centre's_neighbours": [{"atoms": "W6–O5", "group": "O(W), which leaves", "length_ang": 2.83, "bond_order": 0.07, "charge": -0.82, "hydrogen_bonds_accepted": 1}, {"atoms": "W6–O7", "group": "O", "length_ang": 1.748, "bond_order": 1.58, "charge": -0.79, "hydrogen_bonds_accepted": 0, "angle_from_the_leaving_atom": 171}, {"atoms": "W6–O8", "group": "O", "length_ang": 1.775, "bond_order": 1.37, "charge": -0.85, "hydrogen_bonds_accepted": 1, "angle_from_the_leaving_atom": 77}, {"atoms": "W6–O9", "group": "OH", "length_ang": 1.92, "bond_order": 0.78, "charge": -0.85, "hydrogen_bonds_accepted": 0, "angle_from_the_leaving_atom": 68}, {"atoms": "W6–O10", "group": "O", "length_ang": 1.779, "bond_order": 1.35, "charge": -0.84, "hydrogen_bonds_accepted": 1, "angle_from_the_leaving_atom": 79}]}, {"point": "the products' complex", "molecules": "WH₆O₆ + WHO₄⁻ + NH₄⁺ + H₂O", "free_energy_at_25_C_kJ_per_mol": {"ωB97M-V": -53.8, "PBE0-D3(BJ)": -53.1, "r²SCAN-D4": -66.5, "LC-ωPBE-D3(BJ)": -58.8, "ωB97M-V in C-PCM": -77.2}, "energy_without_thermal_terms_by_ωB97M-V_kJ_per_mol": -140.9, "centre": "W6", "centre's_charge": 2.09, "centre's_neighbours": [{"atoms": "W6–O5", "group": "OH(W), which leaves", "length_ang": 3.784, "bond_order": 0, "charge": -0.85, "hydrogen_bonds_accepted": 0}, {"atoms": "W6–O7", "group": "O", "length_ang": 1.754, "bond_order": 1.54, "charge": -0.82, "hydrogen_bonds_accepted": 0}, {"atoms": "W6–O8", "group": "O", "length_ang": 1.77, "bond_order": 1.4, "charge": -0.84, "hydrogen_bonds_accepted": 1}, {"atoms": "W6–O9", "group": "O", "length_ang": 1.783, "bond_order": 1.32, "charge": -0.85, "hydrogen_bonds_accepted": 2}, {"atoms": "W6–O10", "group": "OH", "length_ang": 1.894, "bond_order": 0.86, "charge": -0.84, "hydrogen_bonds_accepted": 0}], "imaginary_modes_counted_as_real_per_cm": ["13i"]}], "barrier": {"at_25_C_kJ_per_mol": {"ωB97M-V": 44.1, "PBE0-D3(BJ)": 50.2, "r²SCAN-D4": 43.2, "LC-ωPBE-D3(BJ)": 44.7, "ωB97M-V in C-PCM": 41.3}, "range_over_the_methods_kJ_per_mol": 8.9, "that_range_as_percent_of_ωB97M-V's_barrier": 20, "by_ωB97M-V_it_runs": "from the reactants' complex to saddle 1", "its_parts_by_ωB97M-V_kJ_per_mol": {"energy_in_a_vacuum": 97.2, "the_continuum": -50.1, "zero_point_energy": -4.3, "thermal_enthalpy": -1.7, "minus_T_times_entropy": 3.1}, "the_same_rise_by_the_structures'_B3LYP-D4_kJ_per_mol": 58.4}, "rates": [{"celsius": 25, "barrier_by_ωB97M-V_kJ_per_mol": 44.1, "log10_of_the_rate_per_second_with_1_mol_per_L_of_etchant": {"ωB97M-V": 5.1, "PBE0-D3(BJ)": 4.0, "r²SCAN-D4": 5.2, "LC-ωPBE-D3(BJ)": 5.0, "ωB97M-V in C-PCM": 5.6}}, {"celsius": 80, "barrier_by_ωB97M-V_kJ_per_mol": 44.6, "log10_of_the_rate_per_second_with_1_mol_per_L_of_etchant": {"ωB97M-V": 6.3, "PBE0-D3(BJ)": 5.4, "r²SCAN-D4": 6.4, "LC-ωPBE-D3(BJ)": 6.2, "ωB97M-V in C-PCM": 6.7}}], "net_reaction": {"about": "That bond's reaction with the neutral reagent, between separate molecules in the continuum with no explicit water, each at 1 mol/L but for water, which is pure. Against eight measured equilibria, ωB97M-V's net reactions are 28 kJ/mol (109%) too favourable for the four in which HF replaces a borate's OH, and 6 (47%) off on average for the rest.", "smiles": "O + [O]=[W](=[O])([OH])[O][W](=[O])(=[O])[OH] >> [O]=[W](=[O])([OH])[OH] + [O]=[W](=[O])([OH])[OH]", "free_energy_at_25_C_kJ_per_mol": {"ωB97M-V": 1.2, "PBE0-D3(BJ)": 3.6, "r²SCAN-D4": 1.2, "LC-ωPBE-D3(BJ)": 4.3, "CCSD(T)": 12.2, "ωB97M-V in C-PCM": -3.8}, "energy_without_thermal_terms_by_ωB97M-V_kJ_per_mol": 19.2}, "starts_in_the_search": 11149, "doubts": ["Some of these results are doubtful; see the notes after them."], "series": ["MO₂(OH)–OMO₂OH, in which what changes is the element M", "WO₂(OH)–OWO₂OH with each etchant"], "structures_ang": {"the separate cluster": ["O -0.228 2.588 -0.839", "W -0.956 1.049 -1.123", "O -0.570 0.574 -2.736", "O -2.811 1.260 -0.918", "O -0.239 -0.227 0.076", "W 1.154 -0.671 1.278", "O 2.332 -1.953 0.576", "O 2.083 0.738 1.639", "O 0.449 -1.233 2.748", "H -3.438 0.774 -1.482", "H 2.223 -2.899 0.780"], "the reactants' complex": ["O 0.215 3.020 0.069", "W 1.425 1.770 -0.259", "O 1.339 1.310 -1.980", "O 3.024 2.415 0.080", "O 1.112 0.261 0.802", "W 0.212 -1.388 1.327", "O 0.554 -2.313 -0.116", "O -1.294 -2.373 2.046", "O 1.358 -1.971 2.491", "O -1.541 -0.434 0.187", "N 2.075 -1.423 -2.295", "O -1.868 1.963 1.442", "O -0.534 0.156 2.904", "O -1.056 -0.023 -2.406", "H 1.745 -1.815 -3.184", "H 3.075 -1.622 -2.189", "H 1.912 -0.393 -2.280", "H -1.371 -0.285 -0.788", "H -2.142 -2.227 1.596", "H 1.541 -1.847 -1.504", "H -1.835 0.435 0.549", "H -2.603 2.550 1.673", "H -1.196 2.504 0.956", "H -1.048 0.911 2.509", "H -1.123 -0.250 3.560", "H -0.244 0.535 -2.373", "H -1.734 0.534 -2.818"], "saddle 1": ["O 2.769 0.049 -0.856", "W 1.291 -1.378 -0.101", "O 2.441 -2.249 0.860", "O -0.200 -2.509 0.200", "O 0.861 0.028 0.914", "W 0.653 2.822 0.516", "O 0.463 4.559 0.550", "O -0.675 2.175 -0.469", "O 0.596 2.341 2.374", "O 2.210 2.483 -0.277", "N -1.892 0.140 1.581", "O 1.742 -2.170 -1.846", "O -2.760 -1.759 -0.367", "O -0.177 -0.220 -1.523", "H -1.118 -2.251 -0.067", "H 0.766 1.389 2.500", "H -2.907 -1.427 -1.267", "H 2.578 1.030 -0.671", "H -2.218 1.102 1.438", "H -2.089 -0.149 2.544", "H -0.866 0.102 1.394", "H 1.681 -1.699 -2.690", "H 3.083 -0.042 -1.769", "H -2.370 -0.498 0.914", "H -3.455 -2.418 -0.215", "H -0.015 -0.149 -2.475", "H -0.391 0.697 -1.191"], "the products' complex": ["O -1.863 0.255 -2.296", "W -0.762 -1.050 -1.902", "O -0.267 -1.687 -3.439", "O -2.048 -2.459 -1.491", "O 0.793 -0.011 -1.460", "W -1.067 2.987 -0.092", "O -1.174 4.635 0.497", "O -1.865 1.880 1.036", "O 0.638 2.475 -0.199", "O -1.884 2.868 -1.796", "N 1.490 0.993 2.031", "O -1.270 -0.667 0.367", "O 0.575 -2.576 -0.814", "O 2.130 -1.675 1.200", "H -2.466 -2.412 -0.617", "H 0.718 0.838 -0.966", "H 1.149 -2.248 -0.071", "H -1.951 1.924 -2.117", "H 0.694 0.957 2.678", "H 1.735 0.024 1.733", "H 2.290 1.419 2.509", "H -1.494 0.265 0.637", "H -0.582 -0.969 0.981", "H 1.225 1.568 1.197", "H 0.107 -3.358 -0.483", "H 3.059 -1.703 0.916", "H 2.086 -2.277 1.961"]}, "notes_on_the_results": {"doubts": ["For saddle 1: the surface is so flat that the vibrations don't confirm it as a saddle."]}, "run_times": ["search by a learned potential (OrbMol-v2) plus a model of solvation (27 atoms): 826 s on 32 vCPUs (AMD EPYC).", "convergence of saddles, with the descents to their ends, by B3LYP-D4 in C-PCM water, in PySCF, 3 runs (27 atoms): 434 to 1,050 s each on 16 vCPUs (AMD EPYC, Intel Xeon).", "relaxation of the lowest candidates by B3LYP-D4 in C-PCM water, in PySCF, 4 runs (27 atoms): 91 to 1,141 s each on 16 vCPUs (AMD EPYC, Intel Xeon).", "search by a learned potential (OrbMol-v2) plus a model of solvation, 5 runs (11 to 27 atoms): 97 to 551 s each on 16 vCPUs (AMD EPYC).", "vibrations by B3LYP-D4 in C-PCM water, in PySCF, 5 runs (27 atoms): 728 to 1,188 s each on 32 vCPUs (AMD EPYC, Intel Xeon).", "def2-TZVPD single points in PySCF, in four functionals in SMD water, and in ωB97M-V also in C-PCM and a vacuum, 7 runs (27 atoms): 824 to 1,223 s each on 8 vCPUs (AMD EPYC, Intel Xeon).", "relaxation of the lowest candidates by B3LYP-D4 in C-PCM water, in PySCF (11 atoms): 675 s on 8 vCPUs (Intel Xeon).", "vibrations by B3LYP-D4 in C-PCM water, in PySCF (11 atoms): 156 s on 16 vCPUs (AMD EPYC).", "relaxation of the lowest candidates by B3LYP-D4 in C-PCM water, in PySCF, 7 runs (3 to 16 atoms): 17 to 155 s each on 4 vCPUs (AMD EPYC).", "vibrations by B3LYP-D4 in C-PCM water, in PySCF, 4 runs (3 to 16 atoms): 7 to 268 s each on 4 vCPUs (AMD EPYC).", "def2-TZVPD single points in PySCF, in four functionals in SMD water, and in ωB97M-V also in C-PCM and a vacuum, 5 runs (3 to 16 atoms): 18 to 511 s each on 4 vCPUs (AMD EPYC).", "search by a learned potential (OrbMol-v2) plus a model of solvation, 2 runs (3 to 7 atoms): 10 to 144 s each on 4 vCPUs (AMD EPYC)."]}